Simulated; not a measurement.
{"formula": "YMnO3", "space_group": "P6_3cm", "property": "the gap and the moments in a hybrid functional", "method": {"name": "a hybrid functional, starting from the crystal as relaxed in r²SCAN+U (U = 1.7 eV on Mn)", "program": "dft", "settings": {"hybrid": "r2SCAN0"}, "run_in": "r²SCAN0", "as_run": ["The DFT code calculated the crystal as relaxed in r²SCAN+U, with no atom moved and in its magnetic order, in r²SCAN0, which has 25% exact exchange at every range, with the rest of exchange and correlation from r²SCAN."], "in_general": "Bands and any moments are made self-consistent in the hybrid from the ground state's magnetic order, with atoms held and without spin–orbit coupling. The less a crystal screens, the more exact exchange it needs. In our tests against 125 nonmagnetic solids' measured gaps, HSE06 was mostly nearer where PBE0 gave under 5 eV, which averaged 0.5 too wide. PBE0 was nearer above. Beyond 6.5 eV both fell short. The DFT code gives the levels and the moments, and our own scripts find the band edges among them."}, "notes": ["The DFT code calculated the crystal as relaxed in r²SCAN+U, with no atom moved and in its magnetic order, in r²SCAN0, which has 25% exact exchange at every range, with the rest of exchange and correlation from r²SCAN."], "structure": {"cell": {"a": 6.138, "c": 11.446}, "sites": [["Y", "2a", 0, 0, 0], ["Y", "4b", "1/3", "2/3", 0.044], ["Mn", "6c", 0.3338, 0, 0.2753], ["O", "2a", 0, 0, 0.2986], ["O", "4b", "1/3", "2/3", 0.2561], ["O", "6c", 0.3066, 0, 0.1122], ["O", "6c", 0.3596, 0, 0.4383]], "relaxed_in": "r²SCAN+U (U = 1.7 eV on Mn)", "starting_structure": "a measured one from the Crystallography Open Database"}, "values": {"band_gap_by_r²SCAN0_in_eV": 3.68}, "notes_on_the_results": {"notes": ["Band gap (r²SCAN0): 3.68 eV, direct, at Γ. Both edges belong to the majority spin. r²SCAN+U's own gap is 1.30 eV, and direct.", "Moments in r²SCAN0: Mn 3.30 (3.25 before) μB, with a net moment of 1.33 μB per formula unit."], "on_the_method": {"caveats": ["Its ground state is ferrimagnetic by opposed spins, unequal in size or number, on sites that are all alike in the starting structure."]}}, "run_times": {"this_calculation": ["r²SCAN0 single point with band energies (30 atoms, 24 k-points, bands at 2 k-points, spin-polarised): 2.3 min on 16 vCPUs (AMD EPYC)."]}}